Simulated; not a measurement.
{"formula": "TbAl2Si2", "space_group": "P-3m1", "property": "plasma frequency and Fermi velocity", "method": {"name": "r²SCAN", "program": "Our DFT code and BoltzTraP2 26.3.1", "known_error": "In our tests on 28 metals, its plasma frequencies missed the measured ones by 13% in the median and were mostly too high, most of all in the magnets Fe and FeSn, at 1.7 and 2.6 times the measured."}, "notes": ["BoltzTraP2 interpolated the bands from 244 irreducible k-points. The sums over the Fermi surface are at 300 K, without spin–orbit coupling. The plasma frequency is Drude's, unscreened. All electrons are taken to have one mean free path λ, which isn't calculated. Correlations that make electrons heavier are left out.", "The remaining notes are on the crystal's structure and ground state.", "Tb is calculated as trivalent, with its 4f electrons held in the core, so their moment and levels are left out. Its PAW file is pslibrary's, regenerated with an added f projector that was set by agreement with VASP."], "structure": {"cell": {"a": 4.178, "c": 6.629}, "sites": [["Tb", "1a", 0, 0, 0], ["Al", "2d", "1/3", "2/3", 0.3578], ["Si", "2d", "1/3", "2/3", 0.7382]], "relaxed_in": "r²SCAN", "starting_structure": "a measured one from the Crystallography Open Database"}, "values": {"plasma_frequency_eV": 4.78, "rms_fermi_velocity_1e5_m_per_s": 7.66, "resistivity_times_mean_free_path_1e-16_ohm_m2": 17.6, "lowest_plasma_frequency_eV": 1.74, "highest_plasma_frequency_eV": 5.73, "resistivity_times_mean_free_path_along_best_axis_1e-16_ohm_m2": 12.5, "resistivity_times_mean_free_path_along_worst_axis_1e-16_ohm_m2": 99.8}, "ground_state": {"method": "r²SCAN", "program": "our DFT code", "energy_above_hull_meV_per_atom": 0, "magnetic_order_without_4f_moments": "none"}, "notes_on_the_results": {"notes": ["The plasma frequency is 5.73 eV in the ab plane and 1.74 along c, with a root mean square of 4.78. On their own k-mesh, these sums have 0.30 states per eV and atom at the Fermi level.", "The resistivity times λ is 12.5 × 10⁻¹⁶ Ω m² in the ab plane and 99.8 along c, with a harmonic mean of 17.6."]}, "run_times": {"this_property": ["Our DFT code, r²SCAN single point with band energies, 3 runs (5 atoms, 450 k-points): from 10 s (bands at 94 k-points) to 14 s (bands at 244 k-points) on 4 vCPUs (AMD EPYC), summing to 35 s.", "BoltzTraP2, band interpolation and Boltzmann transport, 2 runs (5 atoms): 11 s (4 bands, 244 irreducible k-points) and 12 s (3 bands, 94 irreducible k-points) on 4 vCPUs (AMD EPYC).", "Together these used 3.9 vCPU-minutes."]}}